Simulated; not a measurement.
{"formula": "Rb2AlBS4", "space_group": "Fddd", "property": "electric field gradients and quadrupole couplings", "method": {"name": "r²SCAN+rVV10", "program": "dft", "known_error": "In our tests on 74 crystals, 83 quadrupole couplings of various elements lay typically 10% from the measured ones, and within 25% four times in five, though small ones can be far off."}, "notes": ["The gradients are for atoms at rest. Vzz is the tensor's principal value of largest size. A coupling is the size of eQVzz/h, for the isotope's tabulated quadrupole moment Q (Stone, IAEA, INDC(NDS)-0833, 2021).", "The remaining notes are on the crystal's structure and ground state.", "The gap in r²SCAN+rVV10 is typically 20 to 30% too narrow, by our tests."], "structure": {"origin_choice": 2, "cell": {"a": 5.433, "b": 12.947, "c": 23.336}, "sites": [["Rb", "16g", 0.125, 0.125, 0.3022], ["Al", "8a", 0.125, 0.125, 0.125], ["B", "8b", 0.125, 0.125, 0.625], ["S", "32h", 0.0895, 0.2886, 0.8267]], "relaxed_in": "r²SCAN+rVV10", "starting_structure": "a calculated one from the Alexandria database"}, "values": {"sites": {"Rb": {"Vzz_1e21_V_per_m2": 5.07, "asymmetry": 0.44, "isotope": "87Rb", "quadrupole_coupling_size_MHz": 16.4, "highest_NQR_line_MHz": 8.45}, "Al": {"Vzz_1e21_V_per_m2": -0.84, "asymmetry": 0.27, "Vzz_axis": "along a", "isotope": "27Al", "quadrupole_coupling_size_MHz": 2.99, "highest_NQR_line_MHz": 0.885}, "B": {"Vzz_1e21_V_per_m2": 0.127, "asymmetry": 0.29, "isotope": "11B", "quadrupole_coupling_size_MHz": 0.124, "highest_NQR_line_MHz": 0.063}, "S": {"Vzz_1e21_V_per_m2": 9.98, "asymmetry": 0.67, "isotope": "33S", "quadrupole_coupling_size_MHz": 16.7, "highest_NQR_line_MHz": 8.98}}}, "ground_state": {"method": "r²SCAN+rVV10", "program": "dft", "energy_above_hull_meV_per_atom": 77, "magnetic_order": "none"}, "notes_on_the_results": {"notes": ["By Löwdin's projections, Al's p orbital along the axis of Vzz holds 0.49 electrons, and the two across it 0.60 each on average. These counts move charge from anions to cations, so they compare only between sites with like neighbours, and to about 0.03 electron. In our tests an imbalance of under 0.2 electron followed the gradient poorly."]}, "run_times": {"this_property": ["r²SCAN+rVV10 single point with electric field gradients (16 atoms, 160 k-points): 5 s on 16 vCPUs (AMD EPYC).", "r²SCAN+rVV10 single point (16 atoms, 160 k-points): 10 s on 16 vCPUs (AMD EPYC).", "Together these used 4.0 vCPU-minutes."]}}